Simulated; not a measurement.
{"formula": "MoRu7", "space_group": "P-6m2", "property": "plasma frequency and Fermi velocity", "method": {"name": "r²SCAN", "program": "The DFT code and BoltzTraP2 26.3.1", "known_error": "In our tests on 28 metals, its plasma frequencies missed the measured ones by 13% in the median and were mostly too high, most of all in the magnets Fe and FeSn, at 1.7 and 2.6 times the measured."}, "notes": ["BoltzTraP2 interpolated the bands from 2508 irreducible k-points. The sums over the Fermi surface are at 300 K, without spin–orbit coupling. The plasma frequency is Drude's, unscreened. All electrons are taken to have one mean free path λ, which isn't calculated. Correlations that make electrons heavier are left out."], "structure": {"cell": {"a": 5.436, "c": 4.293}, "sites": [["Mo", "1a", 0, 0, 0], ["Ru", "1d", "1/3", "2/3", 0.5], ["Ru", "3j", 0.497, 0.503, 0], ["Ru", "3k", 0.8311, 0.1689, 0.5]], "relaxed_in": "r²SCAN", "starting_structure": "an ordered model of a disordered alloy, made by putting other elements into a structure from the Materials Project or the Crystallography Open Database and relaxing it with the learned potential PET-OMat"}, "values": {"plasma_frequency_eV": 6.09, "rms_fermi_velocity_1e5_m_per_s": 4.97, "resistivity_times_mean_free_path_1e-16_ohm_m2": 7.6, "lowest_plasma_frequency_eV": 5.89, "highest_plasma_frequency_eV": 6.46, "resistivity_times_mean_free_path_along_best_axis_1e-16_ohm_m2": 6.3, "resistivity_times_mean_free_path_along_worst_axis_1e-16_ohm_m2": 8.48}, "ground_state": {"method": "r²SCAN", "program": "dft", "energy_above_hull_meV_per_atom": 0, "magnetic_order": "none"}, "notes_on_the_results": {"notes": ["The plasma frequency is 5.89 eV in the ab plane and 6.46 along c, with a root mean square of 6.09.", "The resistivity times λ is 8.48 × 10⁻¹⁶ Ω m² in the ab plane and 6.30 along c, with a harmonic mean of 7.60."]}, "run_times": {"this_property": ["r²SCAN single point with band energies, 2 runs (8 atoms, 441 k-points): 10 s (bands at 72 k-points) and 21 s (bands at 152 k-points) on 4 vCPUs (AMD EPYC).", "r²SCAN single point with band energies, 9 runs (8 atoms, 441 k-points): from 10 s (bands at 320 k-points) to 25 s (bands at 976 k-points) on 16 vCPUs, summing to 2.4 min.", "BoltzTraP2, band interpolation and Boltzmann transport, 5 runs (8 atoms): from 12 s (12 bands, 363 irreducible k-points) to 65 s (12 bands, 2,508 irreducible k-points) on 4 vCPUs (Intel Xeon), summing to 2.0 min.", "Together these used 48 vCPU-minutes."]}}